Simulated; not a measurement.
{"film": "amorphous Ta₃N₅", "guest": "Sc", "charge": "+3", "method": "Plane-wave PAW DFT in our DFT code, at Γ, in fixed periodic cells with one added atom of the guest. Many starts were proposed by a learned potential, and r²SCAN found every structure here, with a cutoff of 330 eV, coarse grids and a held total spin. Energies are single points at those structures, with a free spin and the program's search for lower electronic states, in r²SCAN, r²SCAN+rVV10 and PBEsol at 570 eV, and in HSE06 and DD-PBE0 at 510 eV. (The cutoffs are smooth, and the program's warnings quote their upper ends, 10% higher.) Another method may prefer another site, spin or path than r²SCAN's. DD-PBE0 is PBE0 with 1/ε∞ of exact exchange, here 0.11. A full shell with a wide gap was tested for a magnetic state only in r²SCAN. There is no spin–orbit coupling, and no thermal or zero-point term. A cell's highest filled and lowest empty Kohn–Sham levels are given where they lie at the guest, shifted for its images, which can put them outside the gap.", "cells": "The film is modelled by 5 periodic cells, with no surface, which were chosen from 8 for a low energy and a wide gap. They were quenched from the melt, with springs to keep hot anions from pairing: 3 by the learned potential NEP89, under 1 GPa, at a median of about 40 K/ps and 2 by the learned potential PET-MAD-S 1.6 at a median of about 300 K/ps. The learned potential PET-MAD-S 1.6 then annealed each briefly and kept whichever of 230 or more local disturbances lowered it, and r²SCAN+rVV10 relaxed it to zero stress. This record uses 2 of them.", "check_against_measurements": "This film and charge haven't been checked. In the method's main check, which it missed, singly charged ions' barriers in SiO₂ and As₂Se₃ were about a quarter too low. Six looser comparisons were from 56% too low to 31% too high, and four disputed or doubtful measurements were missed by factors of 2 to 9.", "known_errors": "Cells' barriers scatter by a median 21% of their mean. A missed chain leaves a barrier too high, and a missed site too low. Searched twice as hard from another seed, 11 barriers under 2.8 eV moved by a mean of 7% (37% at worst). Higher ones are usually too high: 11 moved by a mean of 12% (39% at worst), mostly downwards. The RPA, at r²SCAN's structures, differed from 113 full shells' barriers by a mean of 4%, and VASP's r²SCAN from 14 barriers by 1%. In cells four times as large, 9 barriers at charge +1 moved by a mean of 1.4%, and 3 other saddles weren't found again. Real films have rarer and deeper traps, and other defects, than a few small cells do.", "film_alone": {"atoms_in_a_cell": {"N": 70, "Ta": 42}, "density_g_per_cm3": 10.28, "r²SCAN_permittivity_at_Γ_as_a_median_of_three_cells": {"static": 42.15, "optical": 8.98}, "gap_at_Γ_eV": {"r²SCAN": 1.71, "r²SCAN+rVV10": 1.7, "PBEsol": 1.41, "HSE06": 2.33, "DD-PBE0": 2.14}}, "definitions": "A cell's barrier is the highest top on the lowest chain of hops found that takes the guest from its lowest site to a site at least 10 Å away, and counts from the lowest site. The search, in r²SCAN, pulled the guest from the low sites in many directions, ran elastic bands between some of them, converged the saddles that mattered, and relaxed to both sides of each. The other methods were run only at the first site and r²SCAN's one or two highest tops, so they can miss their own highest. It's that atom's own barrier, with no field and no other defect. The charge is the whole cell's, and the barrier has no correction for its images. The film's strain energy is that of its atoms as they stand, with the guest taken away, over the untouched film. Its lasting change compares the last site with the first, each emptied and relaxed. Two of the film's atoms count as bonded up to 0.33 Å over their covalent radii's sum, unless both are Si, Ge, B or P and they share two or more N, O or C neighbours. A bond is listed as broken or made only if their distance also changes by over 0.5 Å, and a metal's contacts with metals, Si or Ge aren't listed.", "this_charge's_mean_energy_over_the_stablest_at_mid-gap_eV": {"r²SCAN": 0.0, "HSE06": 0.0}, "mean_barrier_eV": {"r²SCAN": 3.15, "r²SCAN+rVV10": 3.18, "PBEsol": 2.81, "HSE06": 3.02, "DD-PBE0": 3.07}, "methods_spread_percent_of_r²SCAN's": 12, "methods_agree_on_the_cells'_order": true, "rates": {"about": "log₁₀ of the rate a second of such a move, from each method's mean barrier, with an assumed prefactor of 10¹³ a second, no field, and the film and the charge unchanged. An error of 0.2 eV is 1.5 powers of ten at 400 °C.", "100 °C": {"r²SCAN": -29.5, "r²SCAN+rVV10": -29.9, "PBEsol": -25.0, "HSE06": -27.8, "DD-PBE0": -28.5, "r²SCAN's_slowest_and_fastest_cells": [-41.5, -17.6]}, "400 °C": {"r²SCAN": -10.6, "r²SCAN+rVV10": -10.8, "PBEsol": -8.0, "HSE06": -9.6, "DD-PBE0": -10.0, "r²SCAN's_slowest_and_fastest_cells": [-17.2, -4.0]}}, "by_cell": {"cell 1": {"search": "9 paths that a learned potential proposed, 413 pulls and 10 bands met 154 sites and 56 converged saddles, in 21,375 force calls, of which the last 9,670 gained little or nothing.", "barrier_eV": {"r²SCAN": 4.04, "r²SCAN+rVV10": 4.06, "PBEsol": 3.63, "HSE06": 3.9, "DD-PBE0": 3.94}, "r²SCAN": {"lowest_site": {"film's_bonds_changed": "none", "neighbours_Å": "N 2.15, N 2.19, N 2.20, N 2.25, N 2.58", "guest's_Bader_charge_e": 2.02, "cell's_moment_μB": 0, "film's_strain_energy_eV": 2.12, "atoms_within_3.6_Å_of_the_guest_xyz": "N 1.69 -0.13 -1.33; N -1.52 0.96 -1.24; N -0.26 -1.79 1.26; N 1.12 1.88 0.51; N -2.12 0.25 1.44; Ta -3.03 0.04 -0.29; N -2.36 -1.61 -1.03; Ta 2.54 1.83 -1.06; Ta -1.30 -1.18 2.87; N 2.32 -0.05 2.52; Ta -1.12 2.32 -2.46"}, "highest_top": {"distance_from_the_lowest_site_Å": 4.7, "film's_bonds_changed_since_then": {"broken": {"Ta–N": 1}, "made": {"Ta–N": 1}}, "neighbours_Å": "N 1.93, N 2.07, N 2.12, N 2.18, N 2.98", "guest's_Bader_charge_e": 1.84, "cell's_moment_μB": 0, "film's_strain_energy_eV": 4.04, "atoms_within_3.6_Å_of_the_guest_xyz": "N -0.71 -0.48 1.73; N -1.53 0.80 -1.14; N 1.93 -0.41 0.78; N 0.91 1.90 -0.57; Ta 0.43 1.15 -2.47; Ta 0.98 -1.58 2.16; Ta 2.82 0.87 -0.23; N -0.30 -0.73 -2.87; Ta -2.86 1.18 0.47; N 2.31 0.62 -2.23; N -1.66 2.69 1.02; Ta -2.50 -0.73 -2.13; Ta -0.22 3.44 -0.05"}, "hops": [{"top_eV": 3.41, "neighbours_at_the_top_Å": "N 1.91, N 2.11, N 2.12, N 2.18, N 2.82", "next_site_eV": 2.63, "neighbours_there_Å": "N 2.03, N 2.10, N 2.17, N 2.37, N 2.41, N 2.47, Ta 2.80", "guest_moves_Å": 4.3, "film's_largest_move_Å": 0.9, "lesser_sites_passed": 1}, {"top_eV": 4.04, "neighbours_at_the_top_Å": "N 1.93, N 2.07, N 2.12, N 2.18, N 2.98", "next_site_eV": 1.89, "neighbours_there_Å": "N 2.18, N 2.20, N 2.22, N 2.28, N 2.35, N 2.61, N 2.66", "guest_moves_Å": 3.5, "film's_largest_move_Å": 0.9}, {"top_eV": 3.64, "neighbours_at_the_top_Å": "N 1.94, N 2.14, N 2.32, N 2.43, N 2.50, N 2.94", "next_site_eV": 1.55, "neighbours_there_Å": "N 2.08, N 2.15, N 2.21, N 2.22, N 2.32, N 2.51", "guest_moves_Å": 3.8, "film's_largest_move_Å": 0.8}, {"top_eV": 2.97, "neighbours_at_the_top_Å": "N 2.01, N 2.08, N 2.14, N 2.20, N 2.36, N 2.95", "next_site_eV": 2.46, "neighbours_there_Å": "N 2.04, N 2.07, N 2.15, N 2.21, N 2.32, N 2.44", "guest_moves_Å": 2.0, "film's_largest_move_Å": 1.2, "lesser_sites_passed": 1}, {"top_eV": 3.37, "neighbours_at_the_top_Å": "N 1.99, N 2.06, N 2.06, N 2.41, N 2.53, N 2.94", "next_site_eV": 1.54, "neighbours_there_Å": "N 2.16, N 2.17, N 2.20, N 2.21, N 2.29, N 2.36", "guest_moves_Å": 2.2, "film's_largest_move_Å": 1.3, "lesser_sites_passed": 1}, {"top_eV": 3.92, "neighbours_at_the_top_Å": "N 1.98, N 2.03, N 2.06, N 2.25, N 2.82, N 2.84", "next_site_eV": 1.44, "guest_moves_Å": 5.0, "film's_largest_move_Å": 1.3, "lesser_sites_passed": 1}], "film's_bonds_changed_at_the_end": {"broken": {"Ta–N": 9}, "made": {"Ta–N": 11}}, "lasting_change_in_the_film_eV": 1.19}}, "cell 2": {"search": "9 paths that a learned potential proposed, 393 pulls and 20 bands met 186 sites and 60 converged saddles, in 22,951 force calls, of which the last 3,090 gained little or nothing.", "barrier_eV": {"r²SCAN+rVV10": 2.29, "PBEsol": 1.99, "HSE06": 2.14, "DD-PBE0": 2.2}, "r²SCAN": {"lowest_site": {"film's_bonds_changed": {"broken": {"Ta–N": 20}, "made": {"Ta–N": 23}}, "neighbours_Å": "N 2.06, N 2.08, N 2.18, N 2.30, N 2.34, N 2.36, N 2.82", "guest's_Bader_charge_e": 1.98, "cell's_moment_μB": 0, "film's_strain_energy_eV": 2.61, "atoms_within_3.6_Å_of_the_guest_xyz": "N 1.73 1.03 -0.41; N -0.50 -0.71 -1.89; N -1.12 -1.48 1.13; N -0.76 2.10 -0.55; N -0.53 1.33 1.86; N 1.44 -1.79 -0.53; N -2.81 0.02 -0.16; Ta -2.53 1.64 0.71; Ta 2.98 -0.27 -1.16; Ta -0.47 -3.15 0.36; Ta -1.40 -0.52 2.86; N 0.67 -0.74 3.09; Ta 0.11 3.11 0.94; Ta 1.63 2.43 -1.78; Ta -0.79 0.15 -3.43; Ta 0.88 -2.24 -2.65"}, "highest_top": {"distance_from_the_lowest_site_Å": 7.0, "film's_bonds_changed_since_then": {"broken": {"Ta–N": 4}, "made": {"Ta–N": 4}}, "neighbours_Å": "N 1.94, N 2.08, N 2.15, N 2.25, N 3.00", "guest's_Bader_charge_e": 1.88, "cell's_moment_μB": 0, "film's_strain_energy_eV": 1.68, "atoms_within_3.6_Å_of_the_guest_xyz": "N 1.37 0.15 1.36; N 1.63 0.39 -1.23; N -1.94 0.87 0.31; N -0.94 -0.89 -1.83; Ta 1.24 -1.10 -2.39; Ta -2.43 0.59 -1.51; Ta 2.97 -0.34 0.12; N -0.35 2.33 1.85; N -0.81 -0.59 2.84; N -1.20 2.03 -1.99; Ta -1.88 0.88 2.32; Ta -1.17 2.94 -0.07; N 2.16 -2.20 -1.16; Ta 1.24 -1.18 2.86; N 0.32 -3.02 1.42; N 0.52 3.43 -0.67; Ta 1.54 2.05 2.47"}, "hops": [{"top_eV": 1.71, "top_is": "the highest point of a pull or a band, as no saddle converged", "neighbours_at_the_top_Å": "N 2.04, N 2.09, N 2.33, N 2.35, N 2.51, N 2.67, N 2.71", "next_site_eV": 0.95, "neighbours_there_Å": "N 2.06, N 2.25, N 2.30, N 2.32, N 2.34, N 2.36, N 2.66", "guest_moves_Å": 2.0, "film's_largest_move_Å": 1.0, "lesser_sites_passed": 1}, {"top_eV": 2.02, "next_site_eV": 0.85, "guest_moves_Å": 2.9, "film's_largest_move_Å": 0.5}, {"top_eV": 2.24, "neighbours_at_the_top_Å": "N 1.93, N 2.12, N 2.15, N 2.21, N 2.39, N 2.59, N 2.95", "next_site_eV": 1.13, "neighbours_there_Å": "N 1.96, N 1.98, N 2.20, N 2.21, N 2.50, N 2.76, N 2.95", "guest_moves_Å": 3.4, "film's_largest_move_Å": 0.9}, {"neighbours_at_the_top_Å": "N 1.94, N 2.08, N 2.15, N 2.25, N 3.00", "next_site_eV": 0.6, "guest_moves_Å": 4.8, "film's_largest_move_Å": 1.0, "lesser_sites_passed": 3}], "film's_bonds_changed_at_the_end": {"broken": {"Ta–N": 7}, "made": {"Ta–N": 7}}, "lasting_change_in_the_film_eV": 0.0}}}, "doubts": ["Some of these results are doubtful; see the notes after them."], "notes_on_the_results": {"doubts": ["In cell 1 the guest leaves the film damaged, so a lower way probably exists, which may be a collective one."]}, "run_times": ["further relaxations at one charge, in r²SCAN at the searches' cutoff, in our DFT code, 2 runs (113 atoms): 88 to 93 s each on one H100.", "a stretch of the search for hops, in r²SCAN at the searches' cutoff, in our DFT code, 6 runs (113 atoms): 346 to 1,255 s each on one H100.", "searches for saddles and their ends with a learned potential, and not DFT, 4 runs (113 atoms): 656 to 795 s each on one shared H100.", "saddles from proposed paths, in r²SCAN at the searches' cutoff, in our DFT code, 2 runs (113 atoms): 243 to 274 s each on one H100.", "single points in r²SCAN, with the search for lower states, in our DFT code, 8 runs (112 to 113 atoms): 130 to 1,190 s each on 8 vCPUs (AMD EPYC 9755).", "single points in r²SCAN, then r²SCAN+rVV10, then PBEsol, with the search for lower states, in our DFT code, 6 runs (113 atoms): 234 to 500 s each on 8 vCPUs (AMD EPYC 9755).", "single points in HSE06, then DD-PBE0, with the search for lower states, in our DFT code, 6 runs (113 atoms): 21 to 45 s each on one H100.", "relaxations of the film with the guest taken out, in r²SCAN at the searches' cutoff, in our DFT code, 2 runs (112 atoms): 402 to 776 s each on 4 vCPUs (AMD EPYC 9755).", "bands that could complete a lower chain, in r²SCAN at the searches' cutoff, in our DFT code (113 atoms): 35 s on one H100."]}